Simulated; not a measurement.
{"formula": "Ru2Rh5Pt5", "space_group": "C2/m", "property": "Mössbauer parameters", "of": {"nucleus": "99Ru"}, "method": {"name": "r²SCAN", "program": "dft", "known_error": "In our tests its isomer shifts missed 11 measured ones by 0.06 mm/s on average, of a range of 1.9."}, "notes": ["The parameters are for atoms at rest. Velocities are for the γ ray of 89.4 keV. The coupling is eQVzz, for the excited level's tabulated quadrupole moment Q of +231 mb (Stone, IAEA, INDC(NDS)-0833, 2021).", "The hyperfine field rests on the calculated magnetic order, leaves out its orbital and dipolar parts, which can be as large, and isn't given as a value. In our tests on two oxides, with parallel spins, it was 0.9 and 2.9 times the measured one.", "The isomer shift is against Ru metal, from the density at the nucleus by a straight line that is fitted to the measured shifts of 11 sites. Four of those are complex ions, which we calculated in salts of our own choice. We haven't compared this nucleus's calculated couplings with measured ones.", "Spin–orbit coupling is left out, which can move the gradients at and beside Pt. In our tests it moved some heavy elements' by next to nothing, and Bi's in Bi₂Se₃ by over half.", "The gradients are those of the magnetic state, whose order, uneven filling of the orbitals or slight distortion can give a site a gradient or an asymmetry that the structure's symmetry forbids.", "Where the asymmetry is near 1, the signs and Vzz's axis say little.", "The remaining notes are on the crystal's structure and ground state.", "The magnetic orders were compared without spin–orbit coupling, which is strong on Ru, and can change which is lowest.", "r²SCAN can give a metal moments that are too large, or that the real one lacks, and can choose the wrong order."], "structure": {"cell": {"a": 11.58, "b": 3.855, "c": 8.634, "beta": 116.5}, "sites": [["Ru", "4i", 0.0848, 0, 0.7476], ["Rh", "2a", 0, 0, 0], ["Rh", "4i", 0.1665, 0, 0.4988], ["Rh", "4i", 0.2557, 0, 0.2538], ["Pt", "2d", 0, 0.5, 0.5], ["Pt", "4i", 0.333, 0, 0.9984], ["Pt", "4i", 0.4175, 0, 0.7483]], "relaxed_in": "r²SCAN", "starting_structure": "a calculated one from the Alexandria database"}, "values": {"sites": {"Ru": {"isomer_shift_mm_per_s": -0.26, "quadrupole_coupling_mm_per_s": 0.1, "Vzz_1e21_V_per_m2": 1.3, "asymmetry": 0.98, "contact_hyperfine_field_T": null}}}, "ground_state": {"method": "r²SCAN", "program": "dft", "energy_above_hull_meV_per_atom": 30, "magnetic_order": "antiferromagnetic"}, "notes_on_the_results": {"notes": ["At Ru the asymmetry is so near 1 that the quadrupole coupling and Vzz have no sign.", "At Ru the calculation gives a contact hyperfine field of size 18.2 T.", "By Löwdin's projections, Ru's d orbitals hold 7.15 electrons, and dxy + dx²−y² − (dxz + dyz)/2 − dz² is +0.05, with z along the axis of Vzz. These counts move charge from anions to cations, so they compare only between sites with like neighbours, and to about 0.03 electron. A positive imbalance makes Vzz more positive, but uneven p orbitals, which aren't counted, often outweigh it."]}, "run_times": {"this_property": ["r²SCAN single point with electric field gradients, 2 runs (12 atoms, spin-polarised): 3.0 min (525 k-points) and 6.7 min (1,152 k-points) on 16 vCPUs (Intel Xeon).", "r²SCAN single point (12 atoms, 525 k-points, spin-polarised): 1.7 min on 16 vCPUs (AMD EPYC).", "Together these used 3.0 vCPU-hours."]}}